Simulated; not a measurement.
{"formula": "FeCuSb", "space_group": "P4/nmm", "property": "relaxed structure and formation energy", "method": {"name": "r²SCAN", "program": "dft", "known_error": "On magnetic metals in our tests, it missed measured formation enthalpies by 0.08 eV per atom and volumes by 2% on average."}, "notes": ["A learned potential took the relaxation's first steps, and DFT finished it. No distortion of lower symmetry was looked for, except any that an order of spins or orbitals brings, so the crystal may be unstable against one.", "The values with spin–orbit coupling rest on a further run, with no atom moved and the spins started along c. All the others leave it out.", "The hull is built from a list of measured and predicted phases of these elements, in the same method. Most of those were relaxed by a learned potential and then loosely by DFT, which in a few left the potential's cell as it was.", "In our tests the cohesive energies of 22 transition metals missed by 0.4 eV per atom on average, and a compound carries its elements' errors in proportion.", "The states at the Fermi level are averaged over about 0.1 eV.", "The formation energy is relative to ferromagnetic bcc Fe, fcc Cu and rhombohedral Sb.", "Our list of phases has no other structure of this formula, so none was compared.", "r²SCAN puts the magnetic metals Cr, Fe and Co too low in energy beside many of their compounds, so one that has been made can seem unstable, most of all where that element is among its competing phases. In our tests, the formation energies of CoSb, Co₂P, Zr₂Co, HfCo₂, FeGe, FeSi and Cr₃Si lay about 0.1 to 0.2 eV per atom above measured ones, but those of Pt's alloys with Cr or Fe (CrPt₃, FePt, FePt₃ and Fe₃Pt) lay about as far below.", "In square sheets of Fe in tetrahedra, r²SCAN gives moments that are too large, and often a gap. Real crystals with such sheets are mostly metals, with smaller moments or, as in FeSe and LiFeAs, no magnetic order.", "r²SCAN can give a metal moments that are too large, or that the real one lacks, and can choose the wrong order."], "structure": {"origin_choice": 2, "cell": {"a": 3.872, "c": 6.382}, "sites": [["Fe", "2a", 0.75, 0.25, 0], ["Cu", "2c", 0.25, 0.25, 0.2774], ["Sb", "2c", 0.25, 0.25, 0.6965]], "relaxed_in": "r²SCAN", "before_relaxation": {"source": "a calculated one from the Materials Cloud three-dimensional crystals database, as copied in the data set Massive Atomic Diversity", "space_group": "P4/nmm", "origin_choice": 2, "cell": {"a": 3.847, "c": 6.21}, "sites": [["Fe", "2a", 0.75, 0.25, 0], ["Cu", "2c", 0.25, 0.25, 0.2738], ["Sb", "2c", 0.25, 0.25, 0.6999]]}}, "values": {"formation_energy_eV_per_atom": 0.045, "energy_above_hull_meV_per_atom": 45, "cohesive_energy_eV_per_atom": 3.66, "band_gap_eV": 0.0, "states_at_fermi_level_per_eV_per_atom": 0.38, "unenhanced_sommerfeld_coefficient_mJ_per_K2_per_mol_of_atoms": 0.9, "density_g_per_cm3": 8.37, "volume_Å3_per_atom": 15.95, "magnetic_order": "ferromagnetic", "kind_of_order_is_decided_in_this_method": true, "net_moment_μB_per_formula_unit": 2.61, "formation_energy_with_spin_orbit_eV_per_atom": 0.048, "band_gap_with_spin_orbit_eV": 0.0, "states_at_fermi_level_with_spin_orbit_per_eV_per_atom": 0.39, "dimensions_of_bonding": 3, "is_polar": false, "nearest_neighbours_Å": {"Fe–Cu": 2.62, "Cu–Sb": 2.67}, "neighbours": {"Fe": "4 Cu at 2.62 Å, 4 Fe at 2.74 Å and 4 Sb at 2.74 Å [cuboctahedron]", "Cu": "4 Fe at 2.62 Å and 5 Sb (1 at 2.67 and 4 at 2.74 Å)", "Sb": "5 Cu (1 at 2.67 and 4 at 2.74 Å) and 4 Fe at 2.74 Å"}, "shortest_distances_of_other_pairs_Å": {"Sb–Sb": 3.71, "Cu–Cu": 3.87}, "lowest_mixture_of_other_formulas": [{"formula": "Cu", "share_of_atoms": 0.333}, {"formula": "Fe", "share_of_atoms": 0.333}, {"formula": "Sb", "share_of_atoms": 0.333}], "energy_above_that_mixture_meV_per_atom": 45}, "measured": ["Measured: saturation moment per atom 0.5667 μB (polycrystal, 2 K, SQUID magnetometry)."], "run_times": {"relaxation_and_ground_state": ["r²SCAN single point, 11 runs: from 5 s (6 atoms, 432 k-points, light settings) to 66 s (6 atoms, 968 k-points, spin-polarised) on 4 vCPUs, summing to 4.4 min.", "r²SCAN single point, 8 runs (spin-polarised): from 11 s (12 atoms, 243 k-points, light settings) to 79 s (24 atoms, 108 k-points, light settings) on 16 vCPUs, summing to 4.9 min.", "r²SCAN relaxation, 3 runs (spin-polarised): from 33 s (6 atoms, 384 k-points, 6 steps) to 2.5 min (12 atoms, 200 k-points, 9 steps) on 16 vCPUs, summing to 4.2 min.", "r²SCAN single point with band energies (6 atoms, 968 k-points, bands at 209 k-points, spin-polarised): 17 s on 16 vCPUs (AMD EPYC).", "r²SCAN single point with density of states (6 atoms, 216 k-points, 1,728-point k-mesh for the density of states, spin-polarised): 41 s on 4 vCPUs (Intel Xeon).", "r²SCAN+SOC single point with density of states (6 atoms, 216 k-points, 1,728-point k-mesh for the density of states): 42 s on 16 vCPUs (AMD EPYC).", "Together these used 3.0 vCPU-hours."]}}